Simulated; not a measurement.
{"formula": "Na3SbSe4", "space_group": "I-43m", "property": "dielectric response", "method": {"name": "r²SCAN perturbation theory for the field, and r²SCAN+rVV10 finite displacements for the vibrations, at 0 K", "program": "dft", "known_error": "In our tests against measurements, in r²SCAN, electronic permittivities of main-group and closed-shell compounds were typically 4% too high (65 crystals), and static ones under 20 were 4% off (85, mostly measured at room temperature)."}, "notes": ["In our tests on crystals that have gaps under 1.5 eV and no Pb or Bi, the electronic permittivity was up to 40% off.", "The indices and the reflectance, at normal incidence, hold well below the gap and above the vibrations, and the polarisability is by Clausius and Mossotti's relation.", "Tensors have x along a and y in the plane of a and b, and a Born tensor is that of the atom at its site's listed position, with a row for each direction of the field.", "The listed frequencies are harmonic, at Γ and transverse, with each degenerate set given once. Stability away from Γ wasn't calculated.", "The static permittivity is for a cell that keeps its shape, so it leaves out any part from a piezoelectric strain.", "The values leave out spin–orbit coupling.", "The remaining notes are on the crystal's structure and ground state.", "The gap in r²SCAN+rVV10 is typically 20 to 30% too narrow, by our tests."], "caution": "Some of these results are doubtful; see the notes after them.", "structure": {"cell": {"a": 7.425}, "sites": [["Na", "6b", 0, 0.5, 0.5], ["Sb", "2a", 0, 0, 0], ["Se", "8c", 0.1936, 0.1936, 0.1936]], "relaxed_in": "r²SCAN+rVV10", "starting_structure": "a measured one from the Crystallography Open Database"}, "values": {"static_permittivity": 13.0, "electronic_permittivity": 5.45, "ionic_permittivity": 7.52, "refractive_index": 2.33, "principal_refractive_indices": [2.334, 2.334, 2.334], "birefringence": 0.0, "reflectance_below_the_gap": 0.16, "electronic_polarisability_Å3_per_formula_unit": 29.2, "static_permittivity_tensor": [[13.0, 0, 0], [0, 13.0, 0], [0, 0, 13.0]], "electronic_permittivity_tensor": [[5.45, 0, 0], [0, 5.45, 0], [0, 0, 5.45]], "born_charges_e": [{"site": "Na", "mean": 1.27, "tensor": [[1.49, 0, 0], [0, 1.16, 0], [0, 0, 1.16]]}, {"site": "Sb", "mean": 2.87}, {"site": "Se", "mean": -1.67, "tensor": [[-1.67, -0.11, -0.11], [-0.11, -1.67, -0.11], [-0.11, -0.11, -1.67]]}], "infrared_active_frequencies_cm-1": [63, 111, 157, 255], "permittivity_that_each_adds": [4.14, 1.04, 1.97, 0.36], "other_optical_frequencies_cm-1": [71, 102, 129, 206], "highest_polar_longitudinal_frequency_cm-1": 267}, "ground_state": {"method": "r²SCAN+rVV10", "program": "dft", "energy_above_hull_meV_per_atom": 0, "magnetic_order": "none"}, "notes_on_the_results": {"notes": ["The least direct gap is only 1.37 eV in r²SCAN+rVV10, whose gaps are usually too narrow, so the electronic permittivity and the figures that grow with it may be too large. In our tests r²SCAN's ε∞ was 7% above measurement in GaAs, but 29% in Cu₂O, whose band edge has d states.", "Of the 7.52 that the ions add to the mean permittivity, 4.14 comes from the vibration at 63 cm⁻¹ (kinetic energy 83% Na and 10% Sb), 1.97 from that at 157 cm⁻¹ (88% Na and 12% Se) and 1.04 from that at 111 cm⁻¹ (64% Se, 21% Sb and 15% Na). The polar vibrations' mean frequency, weighted by what each adds and taken over inverse squares, is 79 cm⁻¹.", "The lowest optical vibration's kinetic energy is 83% Na and 10% Sb, and the highest one's 55% Se and 44% Sb."]}, "run_times": {"this_property": ["r²SCAN+rVV10 finite-difference Γ-point phonons with their ground state (8 atoms, 5×5×5 k-mesh): 23 s on 16 vCPUs (AMD EPYC).", "r²SCAN DFPT permittivity and Born charges with their ground state (8 atoms, 5×5×5 k-mesh, further k-points of its own for the field's response): 19 s on 4 vCPUs (Intel Xeon 6975P-C).", "Together these used 7.4 vCPU-minutes."]}}